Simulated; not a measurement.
{"fragment": "SiClF3", "formula": "SiClF3", "face": "C49-TiSi₂(021)", "about": "Part of a network of reactions for the thermal atomic layer deposition of TiSi2 on itself. The slab was cut from the crystal at rev-vdW-DF2's lattice (a = 3.537, b = 13.585, c = 3.572 Å), and is 8.6 Å thick, with its lowest 56% of atoms held and Si outermost. In rev-vdW-DF2 it had the lowest surface energy, by only 0.1%, of 34 endings of 9 low-index faces that aren't polar, each in its smallest cell, at chemical potentials midway between those of the film's equilibria with its two neighbouring solids. In rev-vdW-DF2's tests of this slab with Cl, CO and an adatom, a finer k-mesh than the energies' moved an energy of adsorption by up to 0.010 eV (0.7%), a wider cell (where the site was the same) by 0.01 eV (0.8%), and more held layers by 0.04 eV (3.3%), where the percentages are of those energies' mean size. By rev-vdW-DF2's static energies this ending would take up more Si even at the film's Si-poor limit, so a lone fragment here binds to a face that would probably be partly covered. The solid TiSi2 of a cycle's reactions is the usual form, against which this one's static energy is -0.015 eV an atom in rev-vdW-DF2. The film is taken to be this form of the crystal, though it may grow in another, or be amorphous.", "method": "Plane-wave PAW DFT. rev-vdW-DF2 made the structures and vibrations, from starts that learned potentials proposed, and r²SCAN+rVV10, optB88-vdW and RPBE are single points on those structures. optB88-vdW is close kin to rev-vdW-DF2, so their agreement shows little, and RPBE has no dispersion, so it binds large fragments too weakly. A star marks what is adsorbed. Each fragment is alone in its cell on a clean face, where a film that grows is crowded and rough. Energies are electronic, with no zero-point energy unless they say so. The slab is Ti30Si60, with its lowest 50 atoms held, in a cell of 1.36 nm² by 27.5 Å, with a dipole correction. Its k-mesh is 2×2 shifted for structures and 3×3 for energies, which are extrapolated from a Gaussian smearing of 0.2 eV. Each energy had a search for lower electronic states. rev-vdW-DF2's also tested for a magnet, and the other methods have spin only where it found one. Free molecules and solids were relaxed in rev-vdW-DF2 too, in cells and meshes of their own, and each method has one cutoff for them and the slab. Atoms count as bonded within 1.22 times the sum of their covalent radii plus 0.1 Å, and hollows of different stacking aren't told apart. Wavenumbers are with the slab held still, so by the reduced mass the stretch of a bond to one of its atoms is too low, by up to about half where that atom is much the lighter.", "search": "The learned potential PET-MAD relaxed 112 starts, which were made by bringing the free molecule down onto the face, so a form that lies behind a barrier isn't among them. It then tried 96 changes to the lowest. Another learned potential relaxed 144 more starts. DFT relaxed 5 of the proposed structures.", "known_errors": ["Against 9 binding energies of H, O and small molecules on Ru, Rh and Ir, derived from measurements, the mean absolute error was 0.33 eV (29% of the mean size) in rev-vdW-DF2, 0.49 (43%) in r²SCAN+rVV10, 0.33 (29%) in optB88-vdW and 0.29 (25%) in RPBE. In rev-vdW-DF2, all of them were too strong. RPBE's error is mostly that of NH₃ and two alkanes, which it binds too weakly or not at all. In rev-vdW-DF2, 7 differences between them of over 0.2 eV (0.61 on average) were 25% off, and 100% had the right sign. So rev-vdW-DF2 missed our pass mark (0.2 eV and 25%, with differences under 50% off and 85% right in sign). Trends between faces are barely tested. No measured case had a halogen, a precursor or a large ligand, or was on Mo or a compound.", "A random 75 early fragments were searched again, about three times as hard and from another seed. In rev-vdW-DF2 that found a state over 0.1 eV lower (3% of a mean formation energy) in 6 of them, by at most 0.8 eV. The larger ones among them had had about 50 to 65 starts on PET-MAD, where later ones have 112."], "adsorption_energy_eV": {"reaction": "SiClF3(g) → SiClF3*", "rev-vdW-DF2": -0.24, "r²SCAN+rVV10": -0.27, "optB88-vdW": -0.32, "RPBE": 0.1, "range": "0.42 eV, 181% of their mean size (0.08 eV without RPBE)", "signs": "differ, but only by RPBE's"}, "formation_energy_eV": {"reaction": "3 HF(g) + SiH4(g) + HCl(g) → SiClF3* + 4 H2(g)", "rev-vdW-DF2": -4.88, "r²SCAN+rVV10": -5.24, "optB88-vdW": -5.14, "RPBE": -4.06, "range": "1.18 eV, 24% of their mean size (0.36 eV without RPBE)", "signs": "agree"}, "desorption": {"about": "Whole, by detailed balance with an ideal gas, assuming that every collision sticks with no barrier, on 15 sites a nm². It may react sooner. The adsorbate's atoms vibrate harmonically on a rigid slab, with imaginary modes and those under 50 cm⁻¹ raised to that, which understates the entropy of what is loosely bound.", "°C": [200, 300, 400], "rev-vdW-DF2_zero_point_change_on_adsorbing_eV": 0.02, "free_energy_of_adsorption_at_10_Pa_eV": {"r²SCAN+rVV10": [0.89, 1.12, 1.34], "optB88-vdW": [0.84, 1.07, 1.29]}, "log10_rate_constant_per_s": {"r²SCAN+rVV10": [13.4, 13.7, 13.9], "optB88-vdW": [12.8, 13.2, 13.4], "range": [0.6, 0.5, 0.5]}, "unbound_at_this_structure_or_too_weakly_bound_for_a_rate_in": ["rev-vdW-DF2", "RPBE"]}, "in_rev-vdW-DF2": {"bonded": "no bond to the slab", "bonds_to_the_slab_Å": "none, and the nearest contact is 3.75 Å", "own_bonds_Å": {"F1–Si2": 1.58, "Si2–F3": 1.58, "Si2–F4": 1.58, "Si2–Cl5": 2.02}, "bader_charge_e": -0.05, "bader_charges_e": {"F1": -0.84, "Si2": 3.22, "F3": -0.85, "F4": -0.83, "Cl5": -0.74}, "work_function_eV": {"clean": 4.95, "with_it": 4.97}, "largest_move_of_a_slab_atom_Å": 0.02, "wavenumbers_cm-1": "4 9 15 31 34 37 207 209 318 327 328 558 831 955 962", "poses_and_their_eV_above_it_on_the_structures_mesh": [["no bond to the slab", 0.0], ["no bond to the slab", 0.04], ["no bond to the slab", 0.05]], "structure_Å": "F1 0.00 0.00 3.21; Si2 -1.16 -1.00 3.60; F3 -0.99 -2.33 2.76; F4 -1.00 -1.36 5.13; Cl5 -2.96 -0.18 3.26"}, "run_times": ["a search for a fragment's poses with the learned potential PET-MAD (95 atoms): 644 s on 16 vCPUs (Intel Xeon).", "relaxations with a learned potential, and not DFT (95 atoms): 14 s on one shared H100.", "rev-vdW-DF2 relaxation of a slab, 6 runs (90 to 95 atoms): 52 to 669 s each on 16 vCPUs (AMD EPYC, Intel Xeon).", "rev-vdW-DF2 single point on a slab, with a search for lower electronic states, 3 runs (90 to 95 atoms): 22 to 929 s each on 16 vCPUs (AMD EPYC, Intel Xeon).", "r²SCAN+rVV10 single point on a slab, with a search for lower electronic states, 2 runs (90 to 95 atoms): 124 to 569 s each on 16 vCPUs (AMD EPYC, Intel Xeon).", "optB88-vdW single point on a slab, with a search for lower electronic states, 2 runs (90 to 95 atoms): 47 to 68 s each on 16 vCPUs (AMD EPYC, Intel Xeon).", "RPBE single point on a slab, with a search for lower electronic states, 2 runs (90 to 95 atoms): 38 to 77 s each on 16 vCPUs (AMD EPYC, Intel Xeon).", "rev-vdW-DF2 force constants of an adsorbate by finite differences in the DFT code (95 atoms): 487 s on 16 vCPUs (AMD EPYC)."]}